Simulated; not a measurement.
{"series": "the O vacancy in a stack of HfO₂ on Si(001), by its depth at interface 1, the upper (001) face of Si under HfO₂", "what_changes": "its depth, and with it the local bonds and strain, and the potential of any built-in field, which in a glass is an accident of this small cell", "about": "These values are gathered from the members' own records, and the series may have further members that aren't given here. A pair of members is compared in the methods that have both. The methods disagree on it if two put it in opposite orders, each by more than any stated margin, and it's otherwise too close to tell if one is within that margin. Signs are counted likewise. A percentage is null where the mean size is within the margin. Agreement between methods doesn't show that they're right.", "quantities": [{"quantity": "the level +2/+1, in eV over the valence edge of Si", "methods_and_checks": ["Plane-wave PAW DFT, with waves that fade out about a cutoff of 510 eV and end at 561, the one k-point (¼, ¼, ¼) and 0.01 eV of Gaussian smearing. The meta-GGA r²SCAN and the screened hybrid HSE06 each relaxed all the atoms, at a fixed lattice. Each cell is a periodic stack of 200 to 350 atoms or so, and a charge's images are corrected for in a model of layered dielectrics. Each charge has the lowest form that a search found near that site with the charge kept at the defect. Where a level lies outside the stack's gap, one of its charges is only metastable, and may lie several eV over a form that gives its carrier to the bands. A layer's band edges are calculated apart, in the same functional on a k-mesh, and lined up by the potential at its inner atoms. They are the bulk material's, and lack a thin layer's confinement, though a monolayer's are those of the lone sheet. A crystal's have r²SCAN's shift from spin–orbit coupling, which nothing else has, and a glass's lie in the tails of its bands. Against 10 measured levels of dangling bonds at Si and SiC under SiO₂, HSE06 was 0.58 eV off on average (28% of the gap). That failed our check, as it did no better between like cases than predicting no change. On Si its +1/0 levels were on average 0.31 eV too low (28%), and its 0/−1 levels 0.13 eV too high (12%). On SiC those of a C adatom over a second-layer C, which may not be the measured centre, were 2.01 eV too high (62%). Against 46 measured levels of main-group defects in bulk crystals, placed in the middle of such stacks' channels, HSE06 gave a value for 43, and was 0.13 eV off on average (7% of the gap). That missed our marks, but beat predicting no change between like cases. Against 24 measured levels of transition metals placed likewise, HSE06 was 0.18 eV off on average (13% of the gap). That passed our check. Against 9 measured levels in insulators, which are less surely assigned, HSE06 gave a value for 7, and was 0.54 eV off on average (8% of the insulator's calculated gap), mostly too low. That missed our marks, but beat predicting no change between like cases. Against 36 measured valence offsets at insulators, HSE06 was 0.73 eV off on average (36% of their size), mostly too low. That missed our marks, but beat predicting no change between like cases. HSE06's isotropic hyperfine couplings were a median of 22% from 9 measured ones. That missed our marks, but beat predicting no change between like cases. No vacancy was annealed. An ionic glass can close up around an ionised one, so charge +2 may reach lower forms, which would raise its levels. In two bulk cells of amorphous IGZO, anneals gained 0.5 to 0.9 eV, though much of that may have been the glass's own ageing."], "members": [{"member": "0.3 Å into the amorphous HfO₂ from interface 1, the upper (001) face of Si under HfO₂ (at O105, which was bonded to two Si and one Hf)", "note": "In HSE06 these two charges are never the lowest together. In HSE06's charge 0 every held start rebonded, so that the defect left the site at which it was made, or spread into the glass. A level to a charge that stayed includes that rearrangement, which needn't be undone when the carrier returns. In r²SCAN charge 0 lies 0.18 eV lower, by its relaxation alone, once the defect has moved to a site nearby, which r²SCAN's values leave out and the other functionals' include. So its levels and U with that charge don't compare with theirs. In charge 0 the atoms ended in different forms in HSE06 and r²SCAN, so part of their difference is one of structure.", "HSE06": 0.12, "HISS": 0.26, "TASK": -0.2, "r²SCAN": -0.17}, {"member": "2.7 Å into the amorphous HfO₂ from interface 1, the upper (001) face of Si under HfO₂ (at O226, which was bonded to three Hf)", "note": "In HSE06 these two charges are never the lowest together. In r²SCAN charge +2 lies 1.34 eV lower, by its relaxation alone, once the defect has moved to a site nearby, which isn't counted here. In HSE06's charge +2 the atoms that have moved or rebonded reach nearly or right across the cell, so that form may need its own periodic images. ", "HSE06": 1.63, "HISS": 1.84, "TASK": 1.59, "r²SCAN": 1.32}, {"member": "3.8 Å into the amorphous HfO₂ from interface 1, the upper (001) face of Si under HfO₂ (at O214, which was bonded to four Hf)", "note": "In HSE06 these two charges are never the lowest together. A cell of twice the area moves HSE06's energy of charge +2 by -0.25 eV, so the values aren't converged to better than that.", "HSE06": 2.02, "HISS": 2.29, "TASK": 1.93, "r²SCAN": 1.72}, {"member": "5.3 Å into the amorphous HfO₂ from interface 1, the upper (001) face of Si under HfO₂ (at O201, which was bonded to three Hf)", "note": "In HSE06 these two charges are never the lowest together. In HSE06's charge +2 every held start rebonded, so that the defect left the site at which it was made, or spread into the glass. A level to a charge that stayed includes that rearrangement, which needn't be undone when the carrier returns. A cell of twice the area moves HSE06's energy of charge +2 by -0.29 eV, so the values aren't converged to better than that.", "HSE06": 2.45, "HISS": 2.72, "TASK": 2.26, "r²SCAN": 2.13}, {"member": "6.5 Å into the amorphous HfO₂ from interface 1, the upper (001) face of Si under HfO₂ (at O140, which was bonded to three Hf)", "HSE06": 0.87, "HISS": 1.07, "TASK": 0.68, "r²SCAN": 0.6}], "agreement": {"margin": 0.05, "HISS against HSE06": {"on_each_member's_sign": {"agree": 5, "disagree": 0}, "on_each_pair's_order": {"agree": 10, "disagree": 0}, "mean_difference": 0.218, "mean_absolute_difference_as_percent_of_the_mean_size": 15.4, "mean_absolute_difference_in_changes_between_members_as_percent_of_their_mean_size": 5.7}, "TASK against HSE06": {"on_each_member's_sign": {"agree": 4, "disagree": 1}, "on_each_pair's_order": {"agree": 10, "disagree": 0}, "mean_difference": -0.166, "mean_absolute_difference_as_percent_of_the_mean_size": 11.7, "mean_absolute_difference_in_changes_between_members_as_percent_of_their_mean_size": 11.4}, "r²SCAN against HSE06": {"on_each_member's_sign": {"agree": 4, "disagree": 1}, "on_each_pair's_order": {"agree": 10, "disagree": 0}, "mean_difference": -0.298, "mean_absolute_difference_as_percent_of_the_mean_size": 21.0, "mean_absolute_difference_in_changes_between_members_as_percent_of_their_mean_size": 2.1}}}, {"quantity": "the level +2/0, in eV over the valence edge of Si", "methods_and_checks": ["Plane-wave PAW DFT, with waves that fade out about a cutoff of 510 eV and end at 561, the one k-point (¼, ¼, ¼) and 0.01 eV of Gaussian smearing. The meta-GGA r²SCAN and the screened hybrid HSE06 each relaxed all the atoms, at a fixed lattice. Each cell is a periodic stack of 200 to 350 atoms or so, and a charge's images are corrected for in a model of layered dielectrics. Each charge has the lowest form that a search found near that site with the charge kept at the defect. Where a level lies outside the stack's gap, one of its charges is only metastable, and may lie several eV over a form that gives its carrier to the bands. A layer's band edges are calculated apart, in the same functional on a k-mesh, and lined up by the potential at its inner atoms. They are the bulk material's, and lack a thin layer's confinement, though a monolayer's are those of the lone sheet. A crystal's have r²SCAN's shift from spin–orbit coupling, which nothing else has, and a glass's lie in the tails of its bands. Against 10 measured levels of dangling bonds at Si and SiC under SiO₂, HSE06 was 0.58 eV off on average (28% of the gap). That failed our check, as it did no better between like cases than predicting no change. On Si its +1/0 levels were on average 0.31 eV too low (28%), and its 0/−1 levels 0.13 eV too high (12%). On SiC those of a C adatom over a second-layer C, which may not be the measured centre, were 2.01 eV too high (62%). Against 46 measured levels of main-group defects in bulk crystals, placed in the middle of such stacks' channels, HSE06 gave a value for 43, and was 0.13 eV off on average (7% of the gap). That missed our marks, but beat predicting no change between like cases. Against 24 measured levels of transition metals placed likewise, HSE06 was 0.18 eV off on average (13% of the gap). That passed our check. Against 9 measured levels in insulators, which are less surely assigned, HSE06 gave a value for 7, and was 0.54 eV off on average (8% of the insulator's calculated gap), mostly too low. That missed our marks, but beat predicting no change between like cases. Against 36 measured valence offsets at insulators, HSE06 was 0.73 eV off on average (36% of their size), mostly too low. That missed our marks, but beat predicting no change between like cases. HSE06's isotropic hyperfine couplings were a median of 22% from 9 measured ones. That missed our marks, but beat predicting no change between like cases. No vacancy was annealed. An ionic glass can close up around an ionised one, so charge +2 may reach lower forms, which would raise its levels. In two bulk cells of amorphous IGZO, anneals gained 0.5 to 0.9 eV, though much of that may have been the glass's own ageing."], "members": [{"member": "0.3 Å into the amorphous HfO₂ from interface 1, the upper (001) face of Si under HfO₂ (at O105, which was bonded to two Si and one Hf)", "note": "In HSE06's charge 0 every held start rebonded, so that the defect left the site at which it was made, or spread into the glass. A level to a charge that stayed includes that rearrangement, which needn't be undone when the carrier returns. In r²SCAN charge 0 lies 0.18 eV lower, by its relaxation alone, once the defect has moved to a site nearby, which r²SCAN's values leave out and the other functionals' include. So its levels and U with that charge don't compare with theirs. In charge 0 the atoms ended in different forms in HSE06 and r²SCAN, so part of their difference is one of structure.", "HSE06": -0.21, "HISS": -0.05, "TASK": -0.49, "r²SCAN": -0.31}, {"member": "2.7 Å into the amorphous HfO₂ from interface 1, the upper (001) face of Si under HfO₂ (at O226, which was bonded to three Hf)", "note": "In r²SCAN charge +2 lies 1.34 eV lower, by its relaxation alone, once the defect has moved to a site nearby, which isn't counted here. In HSE06's charge +2 the atoms that have moved or rebonded reach nearly or right across the cell, so that form may need its own periodic images. ", "HSE06": 1.46, "HISS": 1.69, "TASK": 1.44, "r²SCAN": 1.19}, {"member": "3.8 Å into the amorphous HfO₂ from interface 1, the upper (001) face of Si under HfO₂ (at O214, which was bonded to four Hf)", "note": "A cell of twice the area moves HSE06's energy of charge +2 by -0.25 eV, so the values aren't converged to better than that.", "HSE06": 1.91, "HISS": 2.2, "TASK": 1.76, "r²SCAN": 1.65}, {"member": "5.3 Å into the amorphous HfO₂ from interface 1, the upper (001) face of Si under HfO₂ (at O201, which was bonded to three Hf)", "note": "In HSE06's charge +2 every held start rebonded, so that the defect left the site at which it was made, or spread into the glass. A level to a charge that stayed includes that rearrangement, which needn't be undone when the carrier returns. A cell of twice the area moves HSE06's energy of charge +2 by -0.29 eV, so the values aren't converged to better than that.", "HSE06": 2.06, "HISS": 2.32, "TASK": 1.95, "r²SCAN": 1.77}], "agreement": {"margin": 0.05, "HISS against HSE06": {"on_each_member's_sign": {"agree": 3, "disagree": 0, "too_close_to_tell": 1}, "on_each_pair's_order": {"agree": 6, "disagree": 0}, "mean_difference": 0.235, "mean_absolute_difference_as_percent_of_the_mean_size": 16.7, "mean_absolute_difference_in_changes_between_members_as_percent_of_their_mean_size": 5.8}, "TASK against HSE06": {"on_each_member's_sign": {"agree": 4, "disagree": 0}, "on_each_pair's_order": {"agree": 6, "disagree": 0}, "mean_difference": -0.14, "mean_absolute_difference_as_percent_of_the_mean_size": 9.9, "mean_absolute_difference_in_changes_between_members_as_percent_of_their_mean_size": 11.3}, "r²SCAN against HSE06": {"on_each_member's_sign": {"agree": 4, "disagree": 0}, "on_each_pair's_order": {"agree": 6, "disagree": 0}, "mean_difference": -0.23, "mean_absolute_difference_as_percent_of_the_mean_size": 16.3, "mean_absolute_difference_in_changes_between_members_as_percent_of_their_mean_size": 8.0}}}, {"quantity": "the level +1/0, in eV over the valence edge of Si", "methods_and_checks": ["Plane-wave PAW DFT, with waves that fade out about a cutoff of 510 eV and end at 561, the one k-point (¼, ¼, ¼) and 0.01 eV of Gaussian smearing. The meta-GGA r²SCAN and the screened hybrid HSE06 each relaxed all the atoms, at a fixed lattice. Each cell is a periodic stack of 200 to 350 atoms or so, and a charge's images are corrected for in a model of layered dielectrics. Each charge has the lowest form that a search found near that site with the charge kept at the defect. Where a level lies outside the stack's gap, one of its charges is only metastable, and may lie several eV over a form that gives its carrier to the bands. A layer's band edges are calculated apart, in the same functional on a k-mesh, and lined up by the potential at its inner atoms. They are the bulk material's, and lack a thin layer's confinement, though a monolayer's are those of the lone sheet. A crystal's have r²SCAN's shift from spin–orbit coupling, which nothing else has, and a glass's lie in the tails of its bands. Against 10 measured levels of dangling bonds at Si and SiC under SiO₂, HSE06 was 0.58 eV off on average (28% of the gap). That failed our check, as it did no better between like cases than predicting no change. On Si its +1/0 levels were on average 0.31 eV too low (28%), and its 0/−1 levels 0.13 eV too high (12%). On SiC those of a C adatom over a second-layer C, which may not be the measured centre, were 2.01 eV too high (62%). Against 46 measured levels of main-group defects in bulk crystals, placed in the middle of such stacks' channels, HSE06 gave a value for 43, and was 0.13 eV off on average (7% of the gap). That missed our marks, but beat predicting no change between like cases. Against 24 measured levels of transition metals placed likewise, HSE06 was 0.18 eV off on average (13% of the gap). That passed our check. Against 9 measured levels in insulators, which are less surely assigned, HSE06 gave a value for 7, and was 0.54 eV off on average (8% of the insulator's calculated gap), mostly too low. That missed our marks, but beat predicting no change between like cases. Against 36 measured valence offsets at insulators, HSE06 was 0.73 eV off on average (36% of their size), mostly too low. That missed our marks, but beat predicting no change between like cases. HSE06's isotropic hyperfine couplings were a median of 22% from 9 measured ones. That missed our marks, but beat predicting no change between like cases. No vacancy was annealed. An ionic glass can close up around an ionised one, so charge +2 may reach lower forms, which would raise its levels. In two bulk cells of amorphous IGZO, anneals gained 0.5 to 0.9 eV, though much of that may have been the glass's own ageing."], "members": [{"member": "0.3 Å into the amorphous HfO₂ from interface 1, the upper (001) face of Si under HfO₂ (at O105, which was bonded to two Si and one Hf)", "note": "In HSE06 these two charges are never the lowest together. In HSE06's charge 0 every held start rebonded, so that the defect left the site at which it was made, or spread into the glass. A level to a charge that stayed includes that rearrangement, which needn't be undone when the carrier returns. In r²SCAN charge 0 lies 0.18 eV lower, by its relaxation alone, once the defect has moved to a site nearby, which r²SCAN's values leave out and the other functionals' include. So its levels and U with that charge don't compare with theirs. In charge 0 the atoms ended in different forms in HSE06 and r²SCAN, so part of their difference is one of structure."}, {"member": "2.7 Å into the amorphous HfO₂ from interface 1, the upper (001) face of Si under HfO₂ (at O226, which was bonded to three Hf)", "note": "In HSE06 these two charges are never the lowest together. In r²SCAN charge +2 lies 1.34 eV lower, by its relaxation alone, once the defect has moved to a site nearby, which isn't counted here. In HSE06's charge +2 the atoms that have moved or rebonded reach nearly or right across the cell, so that form may need its own periodic images. ", "HSE06": 1.29, "HISS": 1.54, "TASK": 1.28, "r²SCAN": 1.06}, {"member": "3.8 Å into the amorphous HfO₂ from interface 1, the upper (001) face of Si under HfO₂ (at O214, which was bonded to four Hf)", "note": "In HSE06 these two charges are never the lowest together. A cell of twice the area moves HSE06's energy of charge +2 by -0.25 eV, so the values aren't converged to better than that.", "HSE06": 1.81, "HISS": 2.12, "TASK": 1.59, "r²SCAN": 1.57}, {"member": "5.3 Å into the amorphous HfO₂ from interface 1, the upper (001) face of Si under HfO₂ (at O201, which was bonded to three Hf)", "note": "In HSE06 these two charges are never the lowest together. In HSE06's charge +2 every held start rebonded, so that the defect left the site at which it was made, or spread into the glass. A level to a charge that stayed includes that rearrangement, which needn't be undone when the carrier returns. A cell of twice the area moves HSE06's energy of charge +2 by -0.29 eV, so the values aren't converged to better than that.", "HSE06": 1.66, "HISS": 1.92, "TASK": 1.64, "r²SCAN": 1.41}, {"member": "6.5 Å into the amorphous HfO₂ from interface 1, the upper (001) face of Si under HfO₂ (at O140, which was bonded to three Hf)", "HSE06": 1.37, "HISS": 1.61, "TASK": 1.26, "r²SCAN": 1.14}]}, {"quantity": "the formation energy of charge +2, in eV, with atoms exchanged with their elements and the Fermi level at the valence edge of Si", "methods_and_checks": ["Plane-wave PAW DFT, with waves that fade out about a cutoff of 510 eV and end at 561, the one k-point (¼, ¼, ¼) and 0.01 eV of Gaussian smearing. The meta-GGA r²SCAN and the screened hybrid HSE06 each relaxed all the atoms, at a fixed lattice. Each cell is a periodic stack of 200 to 350 atoms or so, and a charge's images are corrected for in a model of layered dielectrics. Each charge has the lowest form that a search found near that site with the charge kept at the defect. Where a level lies outside the stack's gap, one of its charges is only metastable, and may lie several eV over a form that gives its carrier to the bands. A layer's band edges are calculated apart, in the same functional on a k-mesh, and lined up by the potential at its inner atoms. They are the bulk material's, and lack a thin layer's confinement, though a monolayer's are those of the lone sheet. A crystal's have r²SCAN's shift from spin–orbit coupling, which nothing else has, and a glass's lie in the tails of its bands. Against 10 measured levels of dangling bonds at Si and SiC under SiO₂, HSE06 was 0.58 eV off on average (28% of the gap). That failed our check, as it did no better between like cases than predicting no change. On Si its +1/0 levels were on average 0.31 eV too low (28%), and its 0/−1 levels 0.13 eV too high (12%). On SiC those of a C adatom over a second-layer C, which may not be the measured centre, were 2.01 eV too high (62%). Against 46 measured levels of main-group defects in bulk crystals, placed in the middle of such stacks' channels, HSE06 gave a value for 43, and was 0.13 eV off on average (7% of the gap). That missed our marks, but beat predicting no change between like cases. Against 24 measured levels of transition metals placed likewise, HSE06 was 0.18 eV off on average (13% of the gap). That passed our check. Against 9 measured levels in insulators, which are less surely assigned, HSE06 gave a value for 7, and was 0.54 eV off on average (8% of the insulator's calculated gap), mostly too low. That missed our marks, but beat predicting no change between like cases. Against 36 measured valence offsets at insulators, HSE06 was 0.73 eV off on average (36% of their size), mostly too low. That missed our marks, but beat predicting no change between like cases. HSE06's isotropic hyperfine couplings were a median of 22% from 9 measured ones. That missed our marks, but beat predicting no change between like cases. No vacancy was annealed. An ionic glass can close up around an ionised one, so charge +2 may reach lower forms, which would raise its levels. In two bulk cells of amorphous IGZO, anneals gained 0.5 to 0.9 eV, though much of that may have been the glass's own ageing."], "members": [{"member": "0.3 Å into the amorphous HfO₂ from interface 1, the upper (001) face of Si under HfO₂ (at O105, which was bonded to two Si and one Hf)", "note": "In HSE06's charge 0 every held start rebonded, so that the defect left the site at which it was made, or spread into the glass. A level to a charge that stayed includes that rearrangement, which needn't be undone when the carrier returns. In r²SCAN charge 0 lies 0.18 eV lower, by its relaxation alone, once the defect has moved to a site nearby, which r²SCAN's values leave out and the other functionals' include. So its levels and U with that charge don't compare with theirs. In charge 0 the atoms ended in different forms in HSE06 and r²SCAN, so part of their difference is one of structure.", "HSE06": 5.18, "HISS": 5.2, "r²SCAN": 5.87}, {"member": "2.7 Å into the amorphous HfO₂ from interface 1, the upper (001) face of Si under HfO₂ (at O226, which was bonded to three Hf)", "note": "In r²SCAN charge +2 lies 1.34 eV lower, by its relaxation alone, once the defect has moved to a site nearby, which isn't counted here. In HSE06's charge +2 the atoms that have moved or rebonded reach nearly or right across the cell, so that form may need its own periodic images. ", "HSE06": 3.4, "HISS": 3.33, "r²SCAN": 4.22}, {"member": "3.8 Å into the amorphous HfO₂ from interface 1, the upper (001) face of Si under HfO₂ (at O214, which was bonded to four Hf)", "note": "A cell of twice the area moves HSE06's energy of charge +2 by -0.25 eV, so the values aren't converged to better than that.", "HSE06": 2.15, "HISS": 2.03, "r²SCAN": 2.95}, {"member": "5.3 Å into the amorphous HfO₂ from interface 1, the upper (001) face of Si under HfO₂ (at O201, which was bonded to three Hf)", "note": "In HSE06's charge +2 every held start rebonded, so that the defect left the site at which it was made, or spread into the glass. A level to a charge that stayed includes that rearrangement, which needn't be undone when the carrier returns. A cell of twice the area moves HSE06's energy of charge +2 by -0.29 eV, so the values aren't converged to better than that.", "HSE06": 2.2, "HISS": 2.08, "r²SCAN": 3.01}, {"member": "6.5 Å into the amorphous HfO₂ from interface 1, the upper (001) face of Si under HfO₂ (at O140, which was bonded to three Hf)", "HSE06": 3.7, "HISS": 3.64, "r²SCAN": 4.45}], "agreement": {"margin": 0.05, "all methods": {"on_each_member's_sign": {"agree": 5, "disagree": 0}, "on_each_pair's_order": {"agree": 9, "disagree": 0, "too_close_to_tell": 1}}, "HISS against HSE06": {"on_each_member's_sign": {"agree": 5, "disagree": 0}, "on_each_pair's_order": {"agree": 9, "disagree": 0, "too_close_to_tell": 1}, "mean_difference": -0.07, "mean_absolute_difference_as_percent_of_the_mean_size": 2.3, "mean_absolute_difference_in_changes_between_members_as_percent_of_their_mean_size": 4.5}, "r²SCAN against HSE06": {"on_each_member's_sign": {"agree": 5, "disagree": 0}, "on_each_pair's_order": {"agree": 9, "disagree": 0, "too_close_to_tell": 1}, "mean_difference": 0.774, "mean_absolute_difference_as_percent_of_the_mean_size": 23.3, "mean_absolute_difference_in_changes_between_members_as_percent_of_their_mean_size": 4.2}}}, {"quantity": "the formation energy of charge +1, in eV, with atoms exchanged with their elements and the Fermi level at the valence edge of Si", "methods_and_checks": ["Plane-wave PAW DFT, with waves that fade out about a cutoff of 510 eV and end at 561, the one k-point (¼, ¼, ¼) and 0.01 eV of Gaussian smearing. The meta-GGA r²SCAN and the screened hybrid HSE06 each relaxed all the atoms, at a fixed lattice. Each cell is a periodic stack of 200 to 350 atoms or so, and a charge's images are corrected for in a model of layered dielectrics. Each charge has the lowest form that a search found near that site with the charge kept at the defect. Where a level lies outside the stack's gap, one of its charges is only metastable, and may lie several eV over a form that gives its carrier to the bands. A layer's band edges are calculated apart, in the same functional on a k-mesh, and lined up by the potential at its inner atoms. They are the bulk material's, and lack a thin layer's confinement, though a monolayer's are those of the lone sheet. A crystal's have r²SCAN's shift from spin–orbit coupling, which nothing else has, and a glass's lie in the tails of its bands. Against 10 measured levels of dangling bonds at Si and SiC under SiO₂, HSE06 was 0.58 eV off on average (28% of the gap). That failed our check, as it did no better between like cases than predicting no change. On Si its +1/0 levels were on average 0.31 eV too low (28%), and its 0/−1 levels 0.13 eV too high (12%). On SiC those of a C adatom over a second-layer C, which may not be the measured centre, were 2.01 eV too high (62%). Against 46 measured levels of main-group defects in bulk crystals, placed in the middle of such stacks' channels, HSE06 gave a value for 43, and was 0.13 eV off on average (7% of the gap). That missed our marks, but beat predicting no change between like cases. Against 24 measured levels of transition metals placed likewise, HSE06 was 0.18 eV off on average (13% of the gap). That passed our check. Against 9 measured levels in insulators, which are less surely assigned, HSE06 gave a value for 7, and was 0.54 eV off on average (8% of the insulator's calculated gap), mostly too low. That missed our marks, but beat predicting no change between like cases. Against 36 measured valence offsets at insulators, HSE06 was 0.73 eV off on average (36% of their size), mostly too low. That missed our marks, but beat predicting no change between like cases. HSE06's isotropic hyperfine couplings were a median of 22% from 9 measured ones. That missed our marks, but beat predicting no change between like cases. No vacancy was annealed. An ionic glass can close up around an ionised one, so charge +2 may reach lower forms, which would raise its levels. In two bulk cells of amorphous IGZO, anneals gained 0.5 to 0.9 eV, though much of that may have been the glass's own ageing."], "members": [{"member": "0.3 Å into the amorphous HfO₂ from interface 1, the upper (001) face of Si under HfO₂ (at O105, which was bonded to two Si and one Hf)", "note": "In HSE06's charge 0 every held start rebonded, so that the defect left the site at which it was made, or spread into the glass. A level to a charge that stayed includes that rearrangement, which needn't be undone when the carrier returns. In r²SCAN charge 0 lies 0.18 eV lower, by its relaxation alone, once the defect has moved to a site nearby, which r²SCAN's values leave out and the other functionals' include. So its levels and U with that charge don't compare with theirs. In charge 0 the atoms ended in different forms in HSE06 and r²SCAN, so part of their difference is one of structure.", "HSE06": 5.3, "HISS": 5.46, "r²SCAN": 5.69}, {"member": "2.7 Å into the amorphous HfO₂ from interface 1, the upper (001) face of Si under HfO₂ (at O226, which was bonded to three Hf)", "note": "In r²SCAN charge +2 lies 1.34 eV lower, by its relaxation alone, once the defect has moved to a site nearby, which isn't counted here. In HSE06's charge +2 the atoms that have moved or rebonded reach nearly or right across the cell, so that form may need its own periodic images. ", "HSE06": 5.02, "HISS": 5.17, "r²SCAN": 5.54}, {"member": "3.8 Å into the amorphous HfO₂ from interface 1, the upper (001) face of Si under HfO₂ (at O214, which was bonded to four Hf)", "note": "A cell of twice the area moves HSE06's energy of charge +2 by -0.25 eV, so the values aren't converged to better than that.", "HSE06": 4.17, "HISS": 4.32, "r²SCAN": 4.68}, {"member": "5.3 Å into the amorphous HfO₂ from interface 1, the upper (001) face of Si under HfO₂ (at O201, which was bonded to three Hf)", "note": "In HSE06's charge +2 every held start rebonded, so that the defect left the site at which it was made, or spread into the glass. A level to a charge that stayed includes that rearrangement, which needn't be undone when the carrier returns. A cell of twice the area moves HSE06's energy of charge +2 by -0.29 eV, so the values aren't converged to better than that.", "HSE06": 4.65, "HISS": 4.8, "r²SCAN": 5.14}, {"member": "6.5 Å into the amorphous HfO₂ from interface 1, the upper (001) face of Si under HfO₂ (at O140, which was bonded to three Hf)", "HSE06": 4.57, "HISS": 4.71, "r²SCAN": 5.05}], "agreement": {"margin": 0.05, "all methods": {"on_each_member's_sign": {"agree": 5, "disagree": 0}, "on_each_pair's_order": {"agree": 10, "disagree": 0}}, "HISS against HSE06": {"on_each_member's_sign": {"agree": 5, "disagree": 0}, "on_each_pair's_order": {"agree": 10, "disagree": 0}, "mean_difference": 0.15, "mean_absolute_difference_as_percent_of_the_mean_size": 3.2, "mean_absolute_difference_in_changes_between_members_as_percent_of_their_mean_size": 1.5}, "r²SCAN against HSE06": {"on_each_member's_sign": {"agree": 5, "disagree": 0}, "on_each_pair's_order": {"agree": 10, "disagree": 0}, "mean_difference": 0.478, "mean_absolute_difference_as_percent_of_the_mean_size": 10.1, "mean_absolute_difference_in_changes_between_members_as_percent_of_their_mean_size": 10.7}}}, {"quantity": "the formation energy of charge 0, in eV, with atoms exchanged with their elements", "methods_and_checks": ["Plane-wave PAW DFT, with waves that fade out about a cutoff of 510 eV and end at 561, the one k-point (¼, ¼, ¼) and 0.01 eV of Gaussian smearing. The meta-GGA r²SCAN and the screened hybrid HSE06 each relaxed all the atoms, at a fixed lattice. Each cell is a periodic stack of 200 to 350 atoms or so, and a charge's images are corrected for in a model of layered dielectrics. Each charge has the lowest form that a search found near that site with the charge kept at the defect. Where a level lies outside the stack's gap, one of its charges is only metastable, and may lie several eV over a form that gives its carrier to the bands. A layer's band edges are calculated apart, in the same functional on a k-mesh, and lined up by the potential at its inner atoms. They are the bulk material's, and lack a thin layer's confinement, though a monolayer's are those of the lone sheet. A crystal's have r²SCAN's shift from spin–orbit coupling, which nothing else has, and a glass's lie in the tails of its bands. Against 10 measured levels of dangling bonds at Si and SiC under SiO₂, HSE06 was 0.58 eV off on average (28% of the gap). That failed our check, as it did no better between like cases than predicting no change. On Si its +1/0 levels were on average 0.31 eV too low (28%), and its 0/−1 levels 0.13 eV too high (12%). On SiC those of a C adatom over a second-layer C, which may not be the measured centre, were 2.01 eV too high (62%). Against 46 measured levels of main-group defects in bulk crystals, placed in the middle of such stacks' channels, HSE06 gave a value for 43, and was 0.13 eV off on average (7% of the gap). That missed our marks, but beat predicting no change between like cases. Against 24 measured levels of transition metals placed likewise, HSE06 was 0.18 eV off on average (13% of the gap). That passed our check. Against 9 measured levels in insulators, which are less surely assigned, HSE06 gave a value for 7, and was 0.54 eV off on average (8% of the insulator's calculated gap), mostly too low. That missed our marks, but beat predicting no change between like cases. Against 36 measured valence offsets at insulators, HSE06 was 0.73 eV off on average (36% of their size), mostly too low. That missed our marks, but beat predicting no change between like cases. HSE06's isotropic hyperfine couplings were a median of 22% from 9 measured ones. That missed our marks, but beat predicting no change between like cases. No vacancy was annealed. An ionic glass can close up around an ionised one, so charge +2 may reach lower forms, which would raise its levels. In two bulk cells of amorphous IGZO, anneals gained 0.5 to 0.9 eV, though much of that may have been the glass's own ageing."], "members": [{"member": "0.3 Å into the amorphous HfO₂ from interface 1, the upper (001) face of Si under HfO₂ (at O105, which was bonded to two Si and one Hf)", "note": "In HSE06's charge 0 every held start rebonded, so that the defect left the site at which it was made, or spread into the glass. A level to a charge that stayed includes that rearrangement, which needn't be undone when the carrier returns. In r²SCAN charge 0 lies 0.18 eV lower, by its relaxation alone, once the defect has moved to a site nearby, which r²SCAN's values leave out and the other functionals' include. So its levels and U with that charge don't compare with theirs. In charge 0 the atoms ended in different forms in HSE06 and r²SCAN, so part of their difference is one of structure.", "HSE06": 4.76, "HISS": 5.09, "r²SCAN": 5.24}, {"member": "1.1 Å into the amorphous HfO₂ from interface 1, the upper (001) face of Si under HfO₂ (at O109, which was bonded to two Hf and one Si)", "HSE06": 5.3, "HISS": 5.69, "r²SCAN": 5.48}, {"member": "2.7 Å into the amorphous HfO₂ from interface 1, the upper (001) face of Si under HfO₂ (at O226, which was bonded to three Hf)", "note": "In r²SCAN charge +2 lies 1.34 eV lower, by its relaxation alone, once the defect has moved to a site nearby, which isn't counted here. In HSE06's charge +2 the atoms that have moved or rebonded reach nearly or right across the cell, so that form may need its own periodic images. ", "HSE06": 6.31, "HISS": 6.72, "r²SCAN": 6.6}, {"member": "3.8 Å into the amorphous HfO₂ from interface 1, the upper (001) face of Si under HfO₂ (at O214, which was bonded to four Hf)", "note": "A cell of twice the area moves HSE06's energy of charge +2 by -0.25 eV, so the values aren't converged to better than that.", "HSE06": 5.98, "HISS": 6.44, "r²SCAN": 6.25}, {"member": "5.3 Å into the amorphous HfO₂ from interface 1, the upper (001) face of Si under HfO₂ (at O201, which was bonded to three Hf)", "note": "In HSE06's charge +2 every held start rebonded, so that the defect left the site at which it was made, or spread into the glass. A level to a charge that stayed includes that rearrangement, which needn't be undone when the carrier returns. A cell of twice the area moves HSE06's energy of charge +2 by -0.29 eV, so the values aren't converged to better than that.", "HSE06": 6.31, "HISS": 6.72, "r²SCAN": 6.54}, {"member": "6.5 Å into the amorphous HfO₂ from interface 1, the upper (001) face of Si under HfO₂ (at O140, which was bonded to three Hf)", "HSE06": 5.94, "HISS": 6.31, "r²SCAN": 6.19}], "agreement": {"margin": 0.05, "all methods": {"on_each_member's_sign": {"agree": 6, "disagree": 0}, "on_each_pair's_order": {"agree": 13, "disagree": 0, "too_close_to_tell": 2}}, "HISS against HSE06": {"on_each_member's_sign": {"agree": 6, "disagree": 0}, "on_each_pair's_order": {"agree": 13, "disagree": 0, "too_close_to_tell": 2}, "mean_difference": 0.395, "mean_absolute_difference_as_percent_of_the_mean_size": 6.8, "mean_absolute_difference_in_changes_between_members_as_percent_of_their_mean_size": 7.3}, "r²SCAN against HSE06": {"on_each_member's_sign": {"agree": 6, "disagree": 0}, "on_each_pair's_order": {"agree": 13, "disagree": 0, "too_close_to_tell": 2}, "mean_difference": 0.283, "mean_absolute_difference_as_percent_of_the_mean_size": 4.9, "mean_absolute_difference_in_changes_between_members_as_percent_of_their_mean_size": 15.7}}}]}